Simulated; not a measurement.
{"formula": "SrCuCoF6", "space_group": "C2", "property": "altermagnetism and spin splitting", "method": {"name": "r²SCAN+U (U = 2.3 eV on Co)", "program": "dft", "known_error": "Its classing of a given order agreed with a second analysis for all 137 antiferromagnets in our tests, so it is as sure as the calculated order and structure."}, "notes": ["In the calculated order, spins are opposed in all of the Co–Cu pairs at 3.04 Å and in none at 3.10 Å. The real crystal's pattern can be another.", "The remaining notes are on the crystal's structure and ground state.", "r²SCAN+U can choose the wrong magnetic order, or give one to a crystal that really has none."], "caution": "The crystal's structure or ground state is in some doubt; see the notes after the results.", "structure": {"cell": {"a": 5.507, "b": 8.934, "c": 5.215, "beta": 92.59}, "sites": [["Sr", "2a", 0, 0, 0], ["Cu", "2b", 0, 0.3243, 0.5], ["Co", "2b", 0, 0.6647, 0.5], ["F", "4c", 0.1437, 0.4845, 0.7025], ["F", "4c", 0.1693, 0.8066, 0.7412], ["F", "4c", 0.178, 0.1738, 0.6942]], "relaxed_in": "r²SCAN+U (U = 2.3 eV on Co)", "starting_structure": "a calculated one from the Alexandria database"}, "values": {"is_altermagnet": false, "largest_spin_moment_within_a_sphere_μB": 2.63}, "ground_state": {"method": "r²SCAN+U", "program": "dft", "energy_above_hull_meV_per_atom": 47, "magnetic_order": "antiferromagnetic"}, "notes_on_the_results": {"notes": ["It isn't an altermagnet, since a translation takes one spin's atoms to the other's, which makes the two spins' bands the same at every k-point. None of the orders that were searched is one.", "The remaining notes are on the crystal's structure and ground state.", "The crystal's relaxation began in space group P312 with 9 atoms in the primitive cell, and didn't keep that symmetry.", "The crystal has moments on Cu, which has no U, and in our tests on such compounds the gap in r²SCAN+U was typically a third of HSE06's."]}}